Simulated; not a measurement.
{"formula": "CuAs4S3Cl", "space_group": "Pbcm", "property": "spin–orbit splittings at the band edges", "method": {"name": "r²SCAN with spin–orbit coupling", "program": "dft", "known_error": "In our tests on 11 semiconductors with no atom heavier than tellurium, r²SCAN's split-off energies were typically 5% under the measured ones (in Carrier and Wei, arXiv:cond-mat/0403409), while its gaps are usually too narrow, and its spin splittings have had only one test against measurement (Sakano et al., arXiv:1205.3005)."}, "notes": ["The bands, and so the gap, were made self-consistent with spin–orbit coupling, with no atom moved.", "The crystal has an inversion, which with time reversal keeps every level twofold, so no band's spins are split.", "The remaining notes are on the crystal's structure and ground state.", "r²SCAN binds monovalent Cu in halides too weakly against divalent Cu and the metal, by 0.3 to 0.5 eV for each Cu atom in our tests against measurement. So it makes the real CuCl, CuBr and CuI unstable, and halides with less Cu too stable.", "r²SCAN+rVV10 puts Cu's and Ag's filled d levels too high, so such a compound's gap is typically 0.6 to 1.1 eV too narrow, and can close."], "structure": {"cell": {"a": 10.944, "b": 11.03, "c": 7.141}, "sites": [["Cu", "4c", 0.1954, 0.25, 0], ["As", "4d", 0.2513, 0.7149, 0.25], ["As", "4d", 0.431, 0.4409, 0.25], ["As", "8e", 0.1402, 0.5541, 0.0761], ["S", "4d", 0.4427, 0.6436, 0.25], ["S", "8e", 0.2948, 0.0736, 0.5088], ["Cl", "4d", 0.0556, 0.2353, 0.25]], "relaxed_in": "r²SCAN+rVV10", "starting_structure": "a calculated one from the Materials Project"}, "values": {"r²SCAN_gap_without_the_coupling_eV": 1.75, "r²SCAN_gap_with_the_coupling_eV": 1.75, "valence_top_at": "Γ", "conduction_bottom_at": "Γ", "valence_spin_splitting_meV": 0, "valence_spin_splitting_coefficient_α_eV_Å": 0, "conduction_spin_splitting_meV": 0, "conduction_spin_splitting_coefficient_α_eV_Å": 0}, "ground_state": {"method": "r²SCAN+rVV10", "program": "dft", "energy_above_hull_meV_per_atom": 14, "magnetic_order": "none"}, "notes_on_the_results": {"notes": ["Without the coupling, neither edge is a threefold level that lies clear of the other bands, so no split-off energy is given."]}, "run_times": {"this_property": ["r²SCAN single point (36 atoms, 12 k-points): 36 s on 4 vCPUs (AMD EPYC).", "r²SCAN single point (36 atoms, 54 k-points): 15 s on 16 vCPUs (AMD EPYC).", "r²SCAN single point with band energies, 2 runs (36 atoms, 12 k-points): 6 s (bands at 4 k-points) and 27 s (bands at 47 k-points) on 16 vCPUs (AMD EPYC).", "r²SCAN+SOC single point with band energies (36 atoms, 12 k-points, with a search for the band edges over many further k-points): 53 s on 16 vCPUs (AMD EPYC).", "Together these used 29 vCPU-minutes."]}}